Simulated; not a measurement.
{"formula": "RbLaW2O8", "space_group": "C2/m", "property": "point defect", "of": {"defect": "F on O's site", "site": ["O", "4i", 0.0836, 0, 0.9084]}, "method": {"name": "r²SCAN supercell at one k-point, searched from several starting structures in PBEsol, corrected for its size, and set against HSE06's band edges", "program": "VASP 6.6.1, with our DFT code for the band edges and the permittivity, and pydefect 0.10.1 for the correction"}, "notes": ["The remaining notes are on the crystal's structure and ground state.", "In a wide-gap oxide of Ti, V, Nb, Ta, Mo or W, the gap in r²SCAN is typically 0 to 15% below the measured edge of absorption, by our tests."], "caution": "Some of these results are doubtful; see the notes after them.", "structure": {"cell": {"a": 10.39, "b": 10.941, "c": 7.682, "beta": 126.03}, "sites": [["Rb", "4i", 0.1853, 0, 0.5322], ["La", "4g", 0, 0.1973, 0], ["W", "4h", 0, 0.3369, 0.5], ["W", "4i", 0.3024, 0, 0.0672], ["O", "4i", 0.0836, 0, 0.9084], ["O", "4i", 0.4859, 0, 0.6547], ["O", "8j", 0.0438, 0.2389, 0.3571], ["O", "8j", 0.1667, 0.3745, 0.0519], ["O", "8j", 0.2154, 0.3743, 0.7307]], "relaxed_in": "r²SCAN", "starting_structure": "a measured one from the Crystallography Open Database"}, "values": {"host_band_gap_eV": 5.2, "stable_charges": [1, 0, -1], "transition_levels": [{"charges": "+1/0", "above_valence_band_eV": 4.2, "below_conduction_band_eV": 0.99}, {"charges": "0/-1", "above_valence_band_eV": 4.22, "below_conduction_band_eV": 0.98}], "formation_energy_with_fermi_level_at_valence_band_top_eV": {"+1": -2.77, "0": 1.43, "-1": 5.65}, "formation_energy_with_fermi_level_in_mid_gap_eV": -0.18, "growth_for_these_energies": {"favours_the_defect": "most", "chemical_potentials_from_elements_at_0_K_eV": {"F": -4.18, "O": -3.23}, "in_equilibrium_with": ["elemental W", "solid Rb₂W₂O₇ from the Materials Project", "solid LaF₃ from the Materials Project", "solid RbW₃O₉"]}, "unpaired_electrons": {"+1": 0, "0": 1, "-1": 0}, "capture_of_a_carrier": {"charge_before": 0, "captures": "hole", "zero_phonon_line_eV": 4.2, "relaxation_energy_eV": 1.02, "mean_phonon_energy_meV": 71, "huang_rhys_factor": 14.4, "classical_barrier_to_nonradiative_capture_eV": 2.48, "emission_peak_if_radiative_eV": 3.18, "emission_width_at_300_K_eV": 0.68}}, "ground_state": {"method": "r²SCAN", "program": "our DFT code", "energy_above_hull_meV_per_atom": 0, "magnetic_order": "none"}, "notes_on_the_results": {"notes": ["Charges from +1 to −1 were calculated, in a supercell of 96 atoms whose images lie 10.9 Å apart. There, at one mean-value k-point, away from Γ, VASP relaxed twelve defect structures with PBEsol, and then, with r²SCAN, the best at each charge that the defect held. A relaxation stops, often at its first step in the second functional, once it is predicted to gain under 4 meV more in the first or 8 meV in the second, and that gain is counted. One that runs out of steps may have up to 50 meV left. The size correction (after Kumagai and Oba) uses a static permittivity of 12.3 to 14.2 by axis. Of three sites it is on the one that is lowest at a charge of +1, by 0.01 and 0.06 eV in PBEsol. Its other charges were started only there, and on another site its levels may differ. Of the five sites that O has, only three were calculated.", "Aligned by the mean electrostatic potential, HSE06's valence-band top lies 0.72 eV below r²SCAN's, and its conduction-band bottom 0.46 eV above r²SCAN's, whose gap is 4.01 eV with the supercell's settings. These values leave out spin–orbit coupling, which narrows the ground state's gap by 0.08 eV. Unless it is said below, a deep level stays put while those edges move, so its depth changes by that edge's shift.", "At a charge of +1, it has 1 W at 2.03 Å, 2 La at 2.69 Å and 1 Rb at 2.84 Å, where O had 1 W at 1.84 Å, 2 La at 2.57 Å and 1 Rb at 2.85 Å. At a charge of 0, with one unpaired electron and 75% of the atoms' spin on two W, it has 1 W at 2.07 Å, 2 La at 2.61 to 2.68 Å and 1 Rb at 2.80 Å, where O had 1 W at 1.84 Å, 2 La at 2.57 Å and 1 Rb at 2.85 Å. At a charge of −1, it has 1 W at 2.10 Å, 2 La at 2.58 to 2.68 Å and 1 Rb at 2.81 Å, where O had 1 W at 1.84 Å, 2 La at 2.57 Å and 1 Rb at 2.85 Å.", "At a charge of 0 the defect can capture a hole from the valence-band top, which frees 4.20 eV. The atoms then move, by 3.0 amu^½ Å in mass-weighted distance, and give 1.02 eV to phonons, so the emission peaks at 3.18 eV. Of that relaxation, 0.30 eV is the correction for the cell's size, mostly for the ions' polarisation beyond it. The motion and its forces are only those within the cell. By the forces that set off that motion, the phonons' mean energy is 71 meV, and so the Huang–Rhys factor is 14. That makes the band 0.63 eV wide at half its height in the cold, and 0.68 eV at 300 K. The two states' parabolas cross 2.5 eV up, which is the classical barrier to capture without light. Any error in HSE06's gap passes into these energies. Stiff modes rule the phonons' mean energy, so the Huang–Rhys factor is a lower bound. The hole is taken from its band's edge, though by this method it first traps itself in this crystal, by 0.74 eV, which would lower the zero-phonon line by as much. In our tests in GaN, this method's emission peaks were 0.15 to 0.9 eV too low.", "F₂ and O₂ are taken as no richer than at 1000 K and 1 bar, and all else is at 0 K. With the Fermi level less than 2.77 eV above the valence-band top its energy is below zero, so it would form until it had pushed the Fermi level back.", "The charge 0 is stable by only 0.01 eV, which is within this method's error, so it may not be stable at all. Only the nearest neighbours are listed, so longer bonds may be left out. In such a compound of W, HSE06's gap may be too wide as well as too narrow, and the levels' depths err with it. The edges' error also passes into the formation energies of charged states, and of those with a shallow or localised carrier.", "Another form of this crystal is 2 meV per atom lower, so this one may be unstable to a distortion that this supercell can't hold."], "on_the_method": {"known_error": "Twenty donors' levels were 0.15 eV from measured ones on average, but the seven deeper than 0.1 eV were 0.4 off and the worst 1.4; formation energies were 0.5 eV off for Schottky and Frenkel pairs, nearly all in halides, and a like calculation of neutral oxygen vacancies was 0.8 eV off."}}, "run_times": {"this_property": ["Our DFT code, r²SCAN single point (24 atoms, 3×3×3 k-mesh): 12 s on 4 vCPUs (Intel Xeon 6975P-C).", "Our DFT code, HSE06 single point with band energies (24 atoms, 16 k-points, bands at 4 k-points): 57 s on 16 vCPUs (AMD EPYC).", "Our DFT code, r²SCAN single point with band energies (24 atoms, 60 k-points, bands at 4 k-points): 9 s on 16 vCPUs (Intel Xeon).", "Our DFT code, r²SCAN DFPT Γ-point phonons, permittivity and Born charges with their ground state (24 atoms, 3×3×3 k-mesh, further k-points of its own for the field's response): 6 s on one H100 GPU.", "pydefect, finite-size charge corrections, 13 runs: 2 to 3 s each on 4 vCPUs (Intel Xeon), summing to 29 s.", "Its runs, timed or not, include those on the perfect crystal, and any on an element, but not those behind its hull of competing phases."]}}